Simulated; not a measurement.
{"formula": "AlPSe", "space_group": "C2/m", "property": "band gap", "method": {"name": "HSE06, without phonons or spin–orbit coupling, but for the values that name the coupling", "program": "dft", "known_error": "In our tests on 150 semiconductors to which it gave 1 to 4 eV, HSE06 missed the measured gap by 0.3 eV on average, and was up to about 1 eV too narrow in ionic ones."}, "notes": ["HSE06's band edges were sought on its k-mesh, at points where the ground state's bands lie at or near their edges, and where its own levels pointed to a narrower gap. So a place that symmetry doesn't fix is usually taken from those bands, and is only rough.", "Coordinates of k are in the reciprocal axes of the conventional cell."], "structure": {"cell": {"a": 12.816, "b": 3.6, "c": 6.91, "beta": 116.73}, "sites": [["Al", "4i", 0.1963, 0, 0.1158], ["P", "4i", 0.1844, 0, 0.442], ["Se", "4i", 0.3935, 0, 0.1376]], "relaxed_in": "r²SCAN+rVV10", "starting_structure": "a calculated one from the Alexandria database"}, "values": {"band_gap_eV": 1.37, "gap_type": "indirect", "valence_top_at": "near k = (0.31, 0, −0.04)", "conduction_bottom_at": "near k = (0.55, 0, 0.05)", "least_direct_gap_eV": 1.46, "least_direct_gap_at": "near k = (0.5, 0, −0.03)", "band_gap_with_spin_orbit_eV": 1.38}, "ground_state": {"method": "r²SCAN+rVV10", "program": "dft", "energy_above_hull_meV_per_atom": 131, "band_gap_eV": 0.81, "magnetic_order": "none"}, "notes_on_the_results": {"notes": ["At their nearest, the two edges' k-points lie 0.20 Å⁻¹ apart.", "The gap with spin–orbit coupling is HSE06's, plus the 0.01 eV that the coupling adds to the gap in r²SCAN on this structure."]}, "run_times": {"this_property": ["HSE06 single point with band energies (6 atoms, 108 k-points, bands at 5 k-points): 12 s on 16 vCPUs (AMD EPYC).", "r²SCAN single point, 2 runs (6 atoms): 6 s (64 k-points) and 10 s (288 k-points) on 4 vCPUs (AMD EPYC).", "r²SCAN single point with band energies (6 atoms, 200 k-points, bands at 240 k-points): 8 s on 16 vCPUs (AMD EPYC).", "r²SCAN single point with band energies, 2 runs (6 atoms, 200 k-points): 8 s (bands at 22 k-points) and 11 s (bands at 44 k-points) on 4 vCPUs (AMD EPYC).", "r²SCAN+SOC single point with band energies (6 atoms, 108 k-points, with a search for the band edges over many further k-points): 6 s on 16 vCPUs (AMD EPYC).", "Together these used 9.3 vCPU-minutes.", "Of these, the runs added for a study of the band edges with spin–orbit coupling (methods run: r²SCAN, r²SCAN+SOC) used 6.1 vCPU-minutes.", "A calculation may also rest on runs that weren't added for it."]}}